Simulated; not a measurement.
{"formula": "CaNd2Po4", "space_group": "P2/m", "property": "band gap", "method": {"name": "HSE06, without phonons or spin–orbit coupling", "program": "our DFT code", "known_error": "We have no test on a narrow gap among heavy atoms with 4f electrons in the core, and in our tests on 56 compounds of Tl, Pb or Bi, HSE06 without spin–orbit coupling missed the measured gap by 0.5 eV on average, and was usually too wide."}, "notes": ["Spin–orbit coupling, which is left out, may narrow or close this gap.", "In our tests on 27 insulators with polonium, it took 0.7 eV off the gap in the median, and up to 1.5.", "Real 4f levels can lie within the gap, and absorb light below it.", "The gap with spin–orbit coupling isn't calculated, since our PAW files with 4f electrons in the core are only scalar-relativistic.", "The remaining notes are on the crystal's structure and ground state.", "Nearly all the compounds of Po from which the hull is built are copies of like elements' compounds, so a missing competing phase is likelier than usual.", "Nd is calculated as trivalent, with its 4f electrons held in the core, so their moment and levels are left out. Its PAW file is pslibrary's, regenerated with an added f projector that was set by agreement with VASP."], "caution": "The crystal's structure or ground state is in some doubt; see the notes after the results.", "values": {"band_gap_eV": 0.82, "gap_type": "direct", "valence_top_at": "Γ", "conduction_bottom_at": "Γ", "least_direct_gap_eV": 0.82, "band_gap_with_spin_orbit_eV": null}, "structure": {"cell": {"a": 7.858, "b": 4.577, "c": 7.85, "beta": 108.37}, "sites": [["Ca", "1a", 0, 0, 0], ["Nd", "1e", 0.5, 0.5, 0], ["Nd", "1g", 0.5, 0, 0.5], ["Po", "2m", 0.2474, 0, 0.7474], ["Po", "2n", 0.2414, 0.5, 0.2589]], "relaxed_in": "r²SCAN+rVV10", "starting_structure": "a calculated one, made by putting other elements into a structure from the Materials Project or the Crystallography Open Database, with its cell estimated from like compounds, by learned potentials and a fit to DFT's volumes"}, "ground_state": {"method": "r²SCAN+rVV10", "program": "our DFT code", "energy_above_hull_meV_per_atom": 38, "band_gap_eV": 0.56, "magnetic_order_without_4f_moments": "none"}, "notes_on_the_results": {"notes": ["The remaining notes are on the crystal's structure and ground state.", "Another structure of this formula, one built by analogy with a form of CaNd₂Te₄, in space group I-42d, lies 8 meV per atom below the crystal.", "A further run in VASP shows that spin–orbit coupling may open, close or invert a gap in the ground state."]}, "run_times": {"this_property": ["Our DFT code, HSE06 single point with band energies (7 atoms, 54 k-points, bands at 5 k-points): 2.9 min on 16 vCPUs (Intel Xeon)."]}}